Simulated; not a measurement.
{"formula": "ZnGeN2", "space_group": "Pna2_1", "property": "self-trapping of a carrier as a small polaron", "of": {"carrier": "hole"}, "method": {"name": "r²SCAN supercell at one k-point, searched from several distortions in PBEsol, with the carrier's self-interaction avoided by taking its energy from an orbital of the distorted, neutral cell and its forces from a run with a twentieth of it", "program": "VASP 6.6.1, with our DFT code for the permittivities", "known_error": "In 34 cases in oxides and halides, of which only three were free holes, it agreed with measurement on whether a carrier traps itself."}, "notes": ["The remaining notes are on the crystal's structure and ground state.", "The gap in r²SCAN is typically 20 to 30% too narrow, by our tests."], "caution": "Some of these results are doubtful; see the notes after them.", "structure": {"cell": {"a": 5.447, "b": 6.425, "c": 5.187}, "sites": [["Zn", "4a", 0.0837, 0.1245, 0], ["Ge", "4a", 0.0766, 0.6254, 0.0009], ["N", "4a", 0.0661, 0.61, 0.3596], ["N", "4a", 0.0979, 0.1403, 0.393]], "relaxed_in": "r²SCAN", "starting_structure": "a measured one from the Crystallography Open Database"}, "values": {"trapping_energy_eV": 0.0}, "ground_state": {"method": "r²SCAN", "program": "our DFT code", "energy_above_hull_meV_per_atom": 0, "magnetic_order": "none"}, "notes_on_the_results": {"notes": ["The supercell has 64 atoms, and its images lie 9.9 Å apart. In that cell, at one k-point, VASP relaxed two starting distortions with PBEsol, in which none bound the hole, and then the likeliest of them with r²SCAN. In r²SCAN, at that k-point, the undistorted cell's highest filled orbital is 70% on N, 21% on Zn and 10% on Ge, counting only what lies within spheres about the atoms.", "No self-trapped hole was found. From the likeliest starting structure it spread through the cell in both functionals, even when the forces that it exerts on the atoms were artificially increased. So the trapping energy is given as 0. A large polaron, wider than the cell, isn't ruled out.", "A starting distortion around a single atom was calculated for N, and for no other element. The valence-band top is mixed with Zn's 3d levels, which r²SCAN puts too high. That favours a free hole, so a hole that would trap itself may have been missed."]}, "run_times": {"this_property": ["Our DFT code, r²SCAN single point (16 atoms, 54 k-points): 8 s on 4 vCPUs (AMD EPYC).", "Our DFT code, r²SCAN DFPT Γ-point phonons, permittivity and Born charges with their ground state (16 atoms, 96 k-points, 800-point k-mesh for the field's response in a reduced basis): 14 min on 16 vCPUs (AMD EPYC).", "pydefect, finite-size charge corrections, 3 runs: 2 to 3 s each on 4 vCPUs (AMD EPYC), summing to 8 s."]}}